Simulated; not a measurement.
{"formula": "Er2GeI2", "space_group": "P-3m1", "property": "electric field gradients and quadrupole couplings", "method": {"name": "r²SCAN+rVV10", "program": "our DFT code", "known_error": "In our tests on 74 crystals, 83 quadrupole couplings of various elements lay typically 10% from the measured ones, and within 25% four times in five, though small ones can be far off."}, "notes": ["The gradients are for atoms at rest. Vzz is the tensor's principal value of largest size. A coupling is the size of eQVzz/h, for the isotope's tabulated quadrupole moment Q (Stone, IAEA, INDC(NDS)-0833, 2021).", "Spin–orbit coupling is left out, which can move the gradients at and beside I. In our tests it moved some heavy elements' by next to nothing, and Bi's in Bi₂Se₃ by over half.", "Any hyperfine field from the 4f moments of Er is left out.", "The remaining notes are on the crystal's structure and ground state.", "Er is calculated as trivalent, with its 4f electrons held in the core, so their moment and levels are left out. Its PAW file is pslibrary's, regenerated with an added f projector that was set by agreement with VASP.", "With spin–orbit coupling a gap in r²SCAN+rVV10 is usually too narrow, so it needn't be nearer the real one than the gap without.", "The ground state's values with spin–orbit coupling are our DFT code's without it, plus the changes that VASP finds in r²SCAN, since our DFT code can't add it with our PAW files that hold 4f electrons in the core."], "caution": "The crystal's structure or ground state is in some doubt; see the notes after the results.", "values": {"sites": {"Er": {"Vzz_1e21_V_per_m2": null}, "Ge": {"Vzz_1e21_V_per_m2": 0.33, "asymmetry": 0.0, "isotope": "73Ge", "quadrupole_coupling_size_MHz": 1.58, "highest_NQR_line_MHz": 0.263}, "I": {"Vzz_1e21_V_per_m2": 1.04, "asymmetry": 0.0, "Vzz_axis": "along c", "isotope": "127I", "quadrupole_coupling_size_MHz": 17.3, "highest_NQR_line_MHz": 5.18}}}, "structure": {"cell": {"a": 4.164, "c": 10.505}, "sites": [["Er", "2d", "1/3", "2/3", 0.1449], ["Ge", "1a", 0, 0, 0], ["I", "2d", "1/3", "2/3", 0.6663]], "relaxed_in": "r²SCAN+rVV10", "starting_structure": "a calculated one from the Alexandria database"}, "ground_state": {"method": "r²SCAN+rVV10", "program": "our DFT code", "energy_above_hull_meV_per_atom": 0, "magnetic_order_without_4f_moments": "none"}, "notes_on_the_results": {"notes": ["In 10²¹ V/m², Vzz comes out as +0.7 (asymmetry 0.00) at Er. That isn't given as a value, since the 4f electrons are frozen as a round shell, which leaves out their own gradient.", "By Löwdin's projections, I's p orbital along the axis of Vzz holds 1.76 electrons, and the two across it 1.75 each on average. These counts move charge from anions to cations, so they compare only between sites with like neighbours, and to about 0.03 electron. In our tests an imbalance of under 0.2 electron followed the gradient poorly.", "The remaining notes are on the crystal's structure and ground state.", "The ground state's band edges weren't searched for again with spin–orbit coupling, so its gap with that may be too wide.", "In r²SCAN+rVV10, a gap as narrow as this crystal's is often half the real one, or less."]}, "run_times": {"this_property": ["Our DFT code, r²SCAN+rVV10 single point with electric field gradients (5 atoms, 243 k-points): 19 s on 4 vCPUs (Intel Xeon).", "Our DFT code, r²SCAN+rVV10 single point (5 atoms, 243 k-points): 18 s on 4 vCPUs (Intel Xeon).", "Together these used 2.5 vCPU-minutes."]}}